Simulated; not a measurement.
{"series": "the O 1s line of O that is bonded to one Al and one Si at an interface, from that of the amorphous Al₂O₃ there, by the stack", "what_changes": "the stack, and the atom's own place and strain", "about": "These values are gathered from the members' own records, and the series may have further members that aren't given here. A pair of members is compared in the methods that have both. The methods disagree on it if two put it in opposite orders, each by more than any stated margin, and it's otherwise too close to tell if one is within that margin. Signs are counted likewise. A percentage is null where the mean size is within the margin. Agreement between methods doesn't show that they're right.", "quantities": [{"quantity": "its shift, in eV", "methods_and_checks": [{"for": ["O102 in a stack of amorphous Al₂O₃ on amorphous SiO₂, 0.2 Å into the amorphous SiO₂ from interface 2", "O110 in a stack of amorphous Al₂O₃ on amorphous SiO₂, 0.5 Å into the amorphous Al₂O₃ from interface 1", "O171 in a stack of amorphous Al₂O₃ on amorphous SiO₂, 1.4 Å into the amorphous SiO₂ from interface 1"], "about": "XPS binding energies by ΔSCF in VASP 6.6.1, with plane waves to 420 eV and PAW potentials, in the screened hybrid HSE06, the meta-GGA r²SCAN and the GGA PBEsol, each self-consistent. A binding energy is the total energy with one core electron taken from one atom, less the ground state's, with the atoms held. The valence electrons relax about the hole. The hole is spherical and has no spin, and the other core electrons are frozen, so there are no multiplets, spin–orbit splittings, satellites or widths. The structures were relaxed beforehand in our DFT code's HSE06. The runs have the one k-point (¼, ¼, ¼). The electron leaves the cell, and the hole's periodic images are removed by this study's own solution of Komsa and Pasquarello's model, with the layers' calculated optical permittivities. That leaves a lone hole at its nearest interface, with the thick layer on each side going on for ever, and with any layer of under 8.5 Å between them as it is. No layer has free carriers. Each binding energy is calculated as a difference from the same line in a gas, and put on an absolute scale by the measured O 1s at 539.9 eV in H₂O (as given in Huang, J. Chem. Theory Comput., 20, 7990, 2024). A shift uses no measured value. The valence edge of amorphous Al₂O₃ is its bulk's, at the layer's middle in the clean stack, in each functional's own bands, and a crystal's includes spin–orbit coupling. Its distance from this cell's last filled level is our DFT code's, with r²SCAN's for PBEsol. A measurement from the Fermi level is higher by that level's height over the edge. Against measurements, this study's HSE06 values (r²SCAN's at metals) were off on average by 0.32 eV (28.4%) in 55 shifts of atoms at interfaces or defects (with the right sign in 50 of the 51 of 0.3 eV or more), 0.33 eV (12.1%) in 16 shifts between layers (with the right sign in 16 of the 16 of 0.3 eV or more) and 0.42 eV (42% of a typical shift of 1 eV) in 38 lines counted from another element's or from a metal's Fermi level. Our marks are 25% with nine right signs in ten for each of the first two groups, and 0.5 eV for the third. By those, the first misses. Without GeO₂'s values, whose miss led us to change Ge's PAW file, the first group was 0.29 eV (26.6%) off, and the first misses. 49 more measured values have no calculated one. A measured peak's assignment to a bonding is itself often inferred, and some were measured on another shell, as Ga's and Ge's 3d. Of the shifts in the first two groups, O's 12 were 0.50 eV (32.1%) off. As a test of the frozen core, HSE06's shifts between gas molecules were set against all-electron ΔSCF in PySCF: O 1s was, on average over 15 shifts, 0.02 eV (1%) off. Each value is one atom's, in one small model, and atoms of one bonding differ by a few tenths of an eV in a glass. The core is frozen but for the hole."}, {"for": ["O122 in a stack of Al₂O₃ on Si(001), 0.5 Å into the amorphous Al₂O₃ from interface 2"], "about": "XPS binding energies by ΔSCF in VASP 6.6.1, with plane waves to 420 eV and PAW potentials, in the screened hybrid HSE06, the meta-GGA r²SCAN and the GGA PBEsol, each self-consistent. A binding energy is the total energy with one core electron taken from one atom, less the ground state's, with the atoms held. The valence electrons relax about the hole. The hole is spherical and has no spin, and the other core electrons are frozen, so there are no multiplets, spin–orbit splittings, satellites or widths. The structures were relaxed beforehand in our DFT code's HSE06. The runs have the one k-point (¼, ¼, ¼). The electron leaves the cell, and the hole's periodic images are removed by this study's own solution of Komsa and Pasquarello's model, with the layers' calculated optical permittivities. That leaves a lone hole at its nearest interface, with the thick layer on each side going on for ever, and with any layer of under 8.5 Å between them as it is. No layer has free carriers. Each binding energy is calculated as a difference from the same line in a gas, and put on an absolute scale by the measured O 1s at 539.9 eV in H₂O (as given in Huang, J. Chem. Theory Comput., 20, 7990, 2024). A shift uses no measured value. The valence edge of Si is its bulk's, at the layer's middle in the clean stack, in each functional's own bands, and a crystal's includes spin–orbit coupling. Its distance from this cell's last filled level is our DFT code's, with r²SCAN's for PBEsol. A measurement from the Fermi level is higher by that level's height over the edge. Against measurements, this study's HSE06 values (r²SCAN's at metals) were off on average by 0.32 eV (28.4%) in 55 shifts of atoms at interfaces or defects (with the right sign in 50 of the 51 of 0.3 eV or more), 0.33 eV (12.1%) in 16 shifts between layers (with the right sign in 16 of the 16 of 0.3 eV or more) and 0.42 eV (42% of a typical shift of 1 eV) in 38 lines counted from another element's or from a metal's Fermi level. Our marks are 25% with nine right signs in ten for each of the first two groups, and 0.5 eV for the third. By those, the first misses. Without GeO₂'s values, whose miss led us to change Ge's PAW file, the first group was 0.29 eV (26.6%) off, and the first misses. 49 more measured values have no calculated one. A measured peak's assignment to a bonding is itself often inferred, and some were measured on another shell, as Ga's and Ge's 3d. Of the shifts in the first two groups, O's 12 were 0.50 eV (32.1%) off. As a test of the frozen core, HSE06's shifts between gas molecules were set against all-electron ΔSCF in PySCF: O 1s was, on average over 15 shifts, 0.02 eV (1%) off. Each value is one atom's, in one small model, and atoms of one bonding differ by a few tenths of an eV in a glass. The core is frozen but for the hole."}, {"for": ["O161 in a stack of Al₂O₃ on 4H-SiC(0001), 0.9 Å into the amorphous Al₂O₃ from interface 1"], "about": "XPS binding energies by ΔSCF in VASP 6.6.1, with plane waves to 420 eV and PAW potentials, in the screened hybrid HSE06, the meta-GGA r²SCAN and the GGA PBEsol, each self-consistent. A binding energy is the total energy with one core electron taken from one atom, less the ground state's, with the atoms held. The valence electrons relax about the hole. The hole is spherical and has no spin, and the other core electrons are frozen, so there are no multiplets, spin–orbit splittings, satellites or widths. The structures were relaxed beforehand in our DFT code's HSE06. The runs have the one k-point (¼, ¼, ¼). The electron leaves the cell, and the hole's periodic images are removed by this study's own solution of Komsa and Pasquarello's model, with the layers' calculated optical permittivities. That leaves a lone hole at its nearest interface, with the thick layer on each side going on for ever, and with any layer of under 8.5 Å between them as it is. No layer has free carriers. Each binding energy is calculated as a difference from the same line in a gas, and put on an absolute scale by the measured O 1s at 539.9 eV in H₂O (as given in Huang, J. Chem. Theory Comput., 20, 7990, 2024). A shift uses no measured value. The valence edge of 4H-SiC is its bulk's, at the layer's middle in the clean stack, in each functional's own bands, and a crystal's includes spin–orbit coupling. Its distance from this cell's last filled level is our DFT code's, with r²SCAN's for PBEsol. A measurement from the Fermi level is higher by that level's height over the edge. Against measurements, this study's HSE06 values (r²SCAN's at metals) were off on average by 0.32 eV (28.4%) in 55 shifts of atoms at interfaces or defects (with the right sign in 50 of the 51 of 0.3 eV or more), 0.33 eV (12.1%) in 16 shifts between layers (with the right sign in 16 of the 16 of 0.3 eV or more) and 0.42 eV (42% of a typical shift of 1 eV) in 38 lines counted from another element's or from a metal's Fermi level. Our marks are 25% with nine right signs in ten for each of the first two groups, and 0.5 eV for the third. By those, the first misses. Without GeO₂'s values, whose miss led us to change Ge's PAW file, the first group was 0.29 eV (26.6%) off, and the first misses. 49 more measured values have no calculated one. A measured peak's assignment to a bonding is itself often inferred, and some were measured on another shell, as Ga's and Ge's 3d. Of the shifts in the first two groups, O's 12 were 0.50 eV (32.1%) off. As a test of the frozen core, HSE06's shifts between gas molecules were set against all-electron ΔSCF in PySCF: O 1s was, on average over 15 shifts, 0.02 eV (1%) off. Each value is one atom's, in one small model, and atoms of one bonding differ by a few tenths of an eV in a glass. The core is frozen but for the hole."}, {"for": ["O182 in a stack of amorphous Al₂O₃ on amorphous Si₃N₄, 1.1 Å into the amorphous Si₃N₄ from interface 2"], "about": "XPS binding energies by ΔSCF in VASP 6.6.1, with plane waves to 420 eV and PAW potentials, in the screened hybrid HSE06, the meta-GGA r²SCAN and the GGA PBEsol, each self-consistent. A binding energy is the total energy with one core electron taken from one atom, less the ground state's, with the atoms held. The valence electrons relax about the hole. The hole is spherical and has no spin, and the other core electrons are frozen, so there are no multiplets, spin–orbit splittings, satellites or widths. The structures were relaxed beforehand in our DFT code's HSE06. The runs have the one k-point (¼, ¼, ¼). The electron leaves the cell, and the hole's periodic images are removed by this study's own solution of Komsa and Pasquarello's model, with the layers' calculated optical permittivities. That leaves a lone hole at its nearest interface, with the thick layer on each side going on for ever, and with any layer of under 8.5 Å between them as it is. No layer has free carriers. Each binding energy is calculated as a difference from the same line in a gas, and put on an absolute scale by the measured O 1s at 539.9 eV in H₂O (as given in Huang, J. Chem. Theory Comput., 20, 7990, 2024). A shift uses no measured value. The valence edge of amorphous Si₃N₄ is its bulk's, at the layer's middle in the clean stack, in each functional's own bands, and a crystal's includes spin–orbit coupling. Its distance from this cell's last filled level is our DFT code's, with r²SCAN's for PBEsol. A measurement from the Fermi level is higher by that level's height over the edge. Against measurements, this study's HSE06 values (r²SCAN's at metals) were off on average by 0.32 eV (28.4%) in 55 shifts of atoms at interfaces or defects (with the right sign in 50 of the 51 of 0.3 eV or more), 0.33 eV (12.1%) in 16 shifts between layers (with the right sign in 16 of the 16 of 0.3 eV or more) and 0.42 eV (42% of a typical shift of 1 eV) in 38 lines counted from another element's or from a metal's Fermi level. Our marks are 25% with nine right signs in ten for each of the first two groups, and 0.5 eV for the third. By those, the first misses. Without GeO₂'s values, whose miss led us to change Ge's PAW file, the first group was 0.29 eV (26.6%) off, and the first misses. 49 more measured values have no calculated one. A measured peak's assignment to a bonding is itself often inferred, and some were measured on another shell, as Ga's and Ge's 3d. Of the shifts in the first two groups, O's 12 were 0.50 eV (32.1%) off. As a test of the frozen core, HSE06's shifts between gas molecules were set against all-electron ΔSCF in PySCF: O 1s was, on average over 15 shifts, 0.02 eV (1%) off. Each value is one atom's, in one small model, and atoms of one bonding differ by a few tenths of an eV in a glass. The core is frozen but for the hole."}], "members": [{"member": "O102 in a stack of amorphous Al₂O₃ on amorphous SiO₂, 0.2 Å into the amorphous SiO₂ from interface 2", "HSE06": 0.06, "r²SCAN": 0.07, "PBEsol": 0.07}, {"member": "O110 in a stack of amorphous Al₂O₃ on amorphous SiO₂, 0.5 Å into the amorphous Al₂O₃ from interface 1", "HSE06": -0.46, "r²SCAN": -0.44, "PBEsol": -0.46}, {"member": "O122 in a stack of Al₂O₃ on Si(001), 0.5 Å into the amorphous Al₂O₃ from interface 2", "note": "The disorder of so small a cell leaves a built-in field of about 0.7 V/nm in the film, in HSE06, which shifts its levels with depth.", "HSE06": -0.83, "r²SCAN": -0.83, "PBEsol": -0.83}, {"member": "O161 in a stack of Al₂O₃ on 4H-SiC(0001), 0.9 Å into the amorphous Al₂O₃ from interface 1", "note": "The disorder of so small a cell leaves a built-in field of about 0.9 V/nm in the film, in HSE06, which shifts its levels with depth.", "HSE06": -1.52, "r²SCAN": -1.47, "PBEsol": -1.43}, {"member": "O171 in a stack of amorphous Al₂O₃ on amorphous SiO₂, 1.4 Å into the amorphous SiO₂ from interface 1", "HSE06": -0.62, "r²SCAN": -0.59, "PBEsol": -0.58}, {"member": "O182 in a stack of amorphous Al₂O₃ on amorphous Si₃N₄, 1.1 Å into the amorphous Si₃N₄ from interface 2", "note": "Its offsets depend much on the model, and shouldn't be taken for a real stack's. It puts Al₂O₃'s conduction edge over 1 eV under Si₃N₄'s, where this study's stacks of each on Si imply about 0.3 eV.", "HSE06": -1.44, "r²SCAN": -1.43, "PBEsol": -1.35}], "agreement": {"margin": 0.1, "all methods": {"on_each_member's_sign": {"agree": 5, "disagree": 0, "too_close_to_tell": 1}, "on_each_pair's_order": {"agree": 14, "disagree": 0, "too_close_to_tell": 1}}, "r²SCAN against HSE06": {"on_each_member's_sign": {"agree": 5, "disagree": 0, "too_close_to_tell": 1}, "on_each_pair's_order": {"agree": 14, "disagree": 0, "too_close_to_tell": 1}, "mean_difference": 0.02, "mean_absolute_difference_as_percent_of_the_mean_size": 2.4, "mean_absolute_difference_in_changes_between_members_as_percent_of_their_mean_size": 2.9}, "PBEsol against HSE06": {"on_each_member's_sign": {"agree": 5, "disagree": 0, "too_close_to_tell": 1}, "on_each_pair's_order": {"agree": 14, "disagree": 0, "too_close_to_tell": 1}, "mean_difference": 0.0383, "mean_absolute_difference_as_percent_of_the_mean_size": 4.7, "mean_absolute_difference_in_changes_between_members_as_percent_of_their_mean_size": 6.8}}}]}